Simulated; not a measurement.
{"formula": "NaPaOSe2", "space_group": "Cmcm", "property": "electric field gradients and quadrupole couplings", "method": {"name": "r²SCAN", "program": "dft", "known_error": "In our tests on 74 crystals, 83 quadrupole couplings of various elements lay typically 10% from the measured ones, and within 25% four times in five, though small ones can be far off."}, "notes": ["The gradients are for atoms at rest. Vzz is the tensor's principal value of largest size. A coupling is the size of eQVzz/h, for the isotope's tabulated quadrupole moment Q (Stone, IAEA, INDC(NDS)-0833, 2021). The gradients are calculated with harder PAW data than usual, which can change the gradients at elements other than Pa by about a tenth.", "Spin–orbit coupling is left out, which can move the gradients at and beside Pa. In our tests it moved some heavy elements' by next to nothing, and Bi's in Bi₂Se₃ by over half.", "The remaining notes are on the crystal's structure and ground state.", "Few compounds of Pa have been made, so a missing competing phase is likelier than usual.", "The gap in r²SCAN is typically 20 to 30% too narrow, by our tests.", "With spin–orbit coupling a gap in r²SCAN is usually too narrow, so it needn't be nearer the real one than the gap without."], "structure": {"cell": {"a": 3.734, "b": 14.159, "c": 8.639}, "sites": [["Na", "4a", 0, 0, 0], ["Pa", "4c", 0, 0.2661, 0.25], ["O", "4c", 0, 0.8388, 0.25], ["Se", "8f", 0, 0.3519, 0.5596]], "relaxed_in": "r²SCAN", "starting_structure": "a calculated one from the Alexandria database"}, "values": {"sites": {"Na": {"Vzz_1e21_V_per_m2": 1.82, "asymmetry": 0.28, "isotope": "23Na", "quadrupole_coupling_size_MHz": 4.58, "highest_NQR_line_MHz": 2.32}, "Pa": {"Vzz_1e21_V_per_m2": -63.1, "asymmetry": 0.13, "Vzz_axis": "along a"}, "O": {"Vzz_1e21_V_per_m2": 1.16, "asymmetry": 0.31, "isotope": "17O", "quadrupole_coupling_size_MHz": 0.719, "highest_NQR_line_MHz": 0.212}, "Se": {"Vzz_1e21_V_per_m2": 3.8, "asymmetry": 0.09}}}, "ground_state": {"method": "r²SCAN", "program": "dft", "energy_above_hull_meV_per_atom": 45, "magnetic_order": "none"}, "run_times": {"this_property": ["r²SCAN single point with electric field gradients (10 atoms, 192 k-points, 800 eV cutoff): 2.0 min on 4 vCPUs (Intel Xeon)."]}}